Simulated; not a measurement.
{"formula": "La2Ru4Ge3P", "space_group": "P4mm", "property": "plasma frequency and Fermi velocity", "method": {"name": "r²SCAN", "program": "The DFT code and BoltzTraP2 26.3.1", "known_error": "In our tests on 28 metals, its plasma frequencies missed the measured ones by 13% in the median and were mostly too high, most of all in the magnets Fe and FeSn, at 1.7 and 2.6 times the measured."}, "notes": ["BoltzTraP2 interpolated the bands from 720 irreducible k-points. The sums over the Fermi surface are at 300 K, without spin–orbit coupling. The plasma frequency is Drude's, unscreened. All electrons are taken to have one mean free path λ, which isn't calculated. Correlations that make electrons heavier are left out."], "structure": {"cell": {"a": 4.239, "c": 10.224}, "sites": [["La", "1a", 0, 0, 0], ["La", "1b", 0.5, 0.5, 0.4958], ["Ru", "2c", 0.5, 0, 0.2482], ["Ru", "2c", 0.5, 0, 0.7581], ["Ge", "1a", 0, 0, 0.364], ["Ge", "1a", 0, 0, 0.6351], ["Ge", "1b", 0.5, 0.5, 0.1338], ["P", "1b", 0.5, 0.5, 0.8552]], "relaxed_in": "r²SCAN", "starting_structure": "a calculated one, made by putting other elements into a structure from the Materials Project or the Crystallography Open Database and relaxing it with the learned potential PET-OMat"}, "values": {"plasma_frequency_eV": 3.68, "rms_fermi_velocity_1e5_m_per_s": 4.93, "resistivity_times_mean_free_path_1e-16_ohm_m2": 19.0, "lowest_plasma_frequency_eV": 3.11, "highest_plasma_frequency_eV": 4.61, "resistivity_times_mean_free_path_along_best_axis_1e-16_ohm_m2": 13.6, "resistivity_times_mean_free_path_along_worst_axis_1e-16_ohm_m2": 23.8}, "ground_state": {"method": "r²SCAN", "program": "dft", "energy_above_hull_meV_per_atom": 3, "magnetic_order": "none"}, "notes_on_the_results": {"notes": ["The plasma frequency is 3.11 eV in the ab plane and 4.61 along c, with a root mean square of 3.68. On their own k-mesh, these sums have 0.39 states per eV and atom at the Fermi level.", "The resistivity times λ is 23.8 × 10⁻¹⁶ Ω m² in the ab plane and 13.6 along c, with a harmonic mean of 19.0."]}, "run_times": {"this_property": ["r²SCAN single point with band energies (10 atoms, 256 k-points, bands at 50 k-points): 26 s on 4 vCPUs (AMD EPYC).", "r²SCAN single point with band energies, 3 runs (10 atoms, 256 k-points): from 11 s (bands at 126 k-points) to 24 s (bands at 320 k-points) on 16 vCPUs, summing to 55 s.", "BoltzTraP2, band interpolation and Boltzmann transport, 4 runs (10 atoms): from 3 s (9 bands, 126 irreducible k-points) to 7 s (9 bands, 720 irreducible k-points) on 4 vCPUs, summing to 18 s.", "r²SCAN single point with band energies, 3 runs (10 atoms, 256 k-points): from 30 s (bands at 320 k-points) to 45 s (bands at 720 k-points) on 16 vCPUs (AMD EPYC), summing to 1.8 min.", "Together these used 46 vCPU-minutes."]}}